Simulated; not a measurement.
{"formula": "HfZrRhIr", "space_group": "F-43m", "property": "plasma frequency and Fermi velocity", "method": {"name": "r²SCAN", "program": "The DFT code and BoltzTraP2 26.3.1", "known_error": "In our tests on 28 metals, its plasma frequencies missed the measured ones by 13% in the median and were mostly too high, most of all in the magnets Fe and FeSn, at 1.7 and 2.6 times the measured."}, "notes": ["BoltzTraP2 interpolated the bands from 256 irreducible k-points. The sums over the Fermi surface are at 300 K, without spin–orbit coupling. The plasma frequency is Drude's, unscreened. All electrons are taken to have one mean free path λ, which isn't calculated. Correlations that make electrons heavier are left out."], "structure": {"cell": {"a": 6.546}, "sites": [["Hf", "4a", 0, 0, 0], ["Zr", "4b", 0.5, 0.5, 0.5], ["Rh", "4c", 0.25, 0.25, 0.25], ["Ir", "4d", 0.75, 0.75, 0.75]], "relaxed_in": "r²SCAN", "starting_structure": "a calculated one from the Alexandria database"}, "values": {"plasma_frequency_eV": 6.22, "rms_fermi_velocity_1e5_m_per_s": 5.49, "resistivity_times_mean_free_path_1e-16_ohm_m2": 7.27}, "ground_state": {"method": "r²SCAN", "program": "dft", "energy_above_hull_meV_per_atom": 92, "magnetic_order": "none"}, "notes_on_the_results": {"notes": ["On their own k-mesh, these sums have 0.86 states per eV and atom at the Fermi level."]}, "run_times": {"this_property": ["r²SCAN single point with band energies, 5 runs (4 atoms, 9×9×9 k-mesh): from 8 s (bands at 45 k-points) to 24 s (bands at 320 k-points) on 4 vCPUs (AMD EPYC), summing to 73 s.", "BoltzTraP2, band interpolation and Boltzmann transport, 3 runs (4 atoms): from 9 s (3 bands, 45 irreducible k-points) to 15 s (4 bands, 256 irreducible k-points) on 4 vCPUs (AMD EPYC), summing to 36 s.", "Together these used 7.3 vCPU-minutes."]}}